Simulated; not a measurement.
{"formula": "RbVCl3", "space_group": "P6_3/mmc", "property": "electric field gradients and quadrupole couplings", "method": {"name": "r²SCAN+U+rVV10 (U = 1 eV on V)", "program": "dft", "known_error": "In our tests on 74 crystals, none a known magnet or with a U, 83 quadrupole couplings lay typically 10% from the measured ones, but small ones can be far off, and in four salts with nearly degenerate d orbitals Fe's Mössbauer splittings were mostly 1.6 to 3 times too large."}, "notes": ["The gradients are for atoms at rest. Vzz is the tensor's principal value of largest size. A coupling is the size of eQVzz/h, for the isotope's tabulated quadrupole moment Q (Stone, IAEA, INDC(NDS)-0833, 2021).", "The gradients are those of the magnetic state, whose order, uneven filling of the orbitals or slight distortion can give a site a gradient or an asymmetry that the structure's symmetry forbids. Where it makes a site's atoms differ, the largest is given. An NQR line leaves out the hyperfine field of that order, which would split it.", "The remaining notes are on the crystal's structure and ground state.", "In our tests on five chlorides and bromides, the gap in r²SCAN with a U was up to 1.5 eV too narrow.", "r²SCAN+U+rVV10 can choose the wrong magnetic order, or give one to a crystal that really has none."], "structure": {"cell": {"a": 6.988, "c": 5.953}, "sites": [["Rb", "2c", "1/3", "2/3", 0.25], ["V", "2a", 0, 0, 0], ["Cl", "6h", 0.8361, 0.6722, 0.25]], "relaxed_in": "r²SCAN+U+rVV10 (U = 1 eV on V)", "starting_structure": "a measured one from the Crystallography Open Database"}, "values": {"sites": {"Rb": {"Vzz_1e21_V_per_m2": 1.6, "asymmetry": 0.0, "isotope": "87Rb", "quadrupole_coupling_size_MHz": 5.17, "highest_NQR_line_MHz": 2.59}, "V": {"Vzz_1e21_V_per_m2": -0.28, "asymmetry": 0.01, "isotope": "51V", "quadrupole_coupling_size_MHz": 0.353, "highest_NQR_line_MHz": 0.076}, "Cl": {"Vzz_1e21_V_per_m2": -5.84, "asymmetry": 0.42, "Vzz_axis": "at right angles to c", "isotope": "35Cl", "quadrupole_coupling_size_MHz": 11.5, "highest_NQR_line_MHz": 5.94}}}, "ground_state": {"method": "r²SCAN+U+rVV10", "program": "dft", "energy_above_hull_meV_per_atom": 0, "magnetic_order": "antiferromagnetic"}, "notes_on_the_results": {"notes": ["By Löwdin's projections, Cl's p orbital along the axis of Vzz holds 1.94 electrons, and the two across it 1.83 each on average. These counts move charge from anions to cations, so they compare only between sites with like neighbours, and to about 0.03 electron. In our tests an imbalance of under 0.2 electron followed the gradient poorly."]}, "run_times": {"this_property": ["r²SCAN+U+rVV10 single point with electric field gradients (20 atoms, 80 k-points, spin-polarised): 20 s on 16 vCPUs (AMD EPYC).", "r²SCAN+U+rVV10 single point (20 atoms, 80 k-points, spin-polarised): 26 s on 16 vCPUs (AMD EPYC).", "Together these used 12 vCPU-minutes."]}}